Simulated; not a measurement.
{"formula": "Ac2Rh", "space_group": "R-3m", "property": "relaxed structure and formation energy", "method": {"name": "r²SCAN+rVV10", "program": "dft", "known_error": "On layered crystals in our tests, it missed measured formation enthalpies by 0.08 eV per atom and volumes by 1.9% on average."}, "notes": ["A learned potential took the relaxation's first steps, and DFT finished it. No distortion of lower symmetry was looked for, except any that an order of spins or orbitals brings, so the crystal may be unstable against one.", "The values with spin–orbit coupling rest on a further run, with no atom moved and the spins started along c. All the others leave it out.", "The hull is built from a list of measured and predicted phases of these elements, in the same method. Most of those were relaxed by a learned potential and then loosely by DFT, which in a few left the potential's cell as it was.", "In our tests the cohesive energies of 22 transition metals missed by 0.4 eV per atom on average, and a compound carries its elements' errors in proportion.", "The states at the Fermi level are averaged over about 0.1 eV.", "The formation energy is relative to fcc Ac and fcc Rh.", "Actinium has no stable isotope, so this crystal is radioactive."], "caution": "Some of these results are doubtful; see the notes after them.", "values": {"formation_energy_eV_per_atom": -0.559, "energy_above_hull_meV_per_atom": 0, "cohesive_energy_eV_per_atom": 5.06, "band_gap_eV": 0.0, "states_at_fermi_level_per_eV_per_atom": 0.77, "unenhanced_sommerfeld_coefficient_mJ_per_K2_per_mol_of_atoms": 1.82, "density_g_per_cm3": 8.54, "volume_Å3_per_atom": 36.09, "magnetic_order": "ferromagnetic", "kind_of_order_is_decided_in_this_method": false, "net_moment_μB_per_formula_unit": 0.31, "formation_energy_with_spin_orbit_eV_per_atom": -0.558, "band_gap_with_spin_orbit_eV": 0.0, "dimensions_of_bonding": 2, "is_polar": false, "nearest_neighbours_Å": {"Ac–Rh": 2.96}, "neighbours": {"Ac": "3 Rh at 2.96 Å", "Rh": "6 Ac at 2.96 Å [octahedron, angles 86 to 94°]"}, "lowest_mixture_of_other_formulas": [{"formula": "Ac7Rh3", "space_group": "P6_3mc", "share_of_atoms": 0.606, "formation_energy_eV_per_atom": -0.505, "structure_is_by_analogy": true}, {"formula": "Ac8Rh5", "space_group": "C2/m", "share_of_atoms": 0.394, "formation_energy_eV_per_atom": -0.599, "structure_is_from": "Alexandria"}], "energy_above_that_mixture_meV_per_atom": -17}, "structure": {"cell": {"a": 4.347, "c": 19.846}, "sites": [["Ac", "6c", 0, 0, 0.254], ["Rh", "3a", 0, 0, 0]], "relaxed_in": "r²SCAN+rVV10", "before_relaxation": {"source": "a guess, made by putting other elements into another crystal's structure, and relaxing or resizing it with learned potentials", "space_group": "R-3m", "cell": {"a": 4.334, "c": 19.944}, "sites": [["Ac", "6c", 0, 0, 0.254], ["Rh", "3a", 0, 0, 0]]}}, "notes_on_the_results": {"notes": ["The strongest bonds, judged by their lengths, form layers, and the shortest contact between those is Ac–Ac at 4.28 Å.", "Learned potentials relaxed some other structures of this formula and put them higher, and DFT didn't calculate them, so one may still be lower. The nearest is in space group Pnma, and is estimated to lie about 25 meV per atom higher.", "The relaxed crystal is itself among the listed phases, one built by analogy with a form of La₂Rh.", "The magnetic order is undecided, since the lowest states are too close to rank with confidence. DFT often gives a metal weak moments that the real one lacks, so this one's may not be real.", "Its states at the Fermi level have no value with spin–orbit coupling, since the ground state and the further runs with it and without it don't all have the same net moment, which may or may not be the coupling's doing."]}, "run_times": {"relaxation_and_ground_state": ["The learned potential PET-MAD, first guess at the structure, which DFT may not use (3 atoms): 14 s on 4 vCPUs (Intel Xeon).", "r²SCAN+rVV10 single point, 9 runs: from 8 s (3 atoms, 320 k-points, light settings) to 2.4 min (6 atoms, 169 k-points, spin-polarised, light settings) on 4 vCPUs (Intel Xeon), summing to 8.2 min.", "r²SCAN+rVV10 single point, 2 runs (6 atoms, 160 k-points, spin-polarised, light settings): 25 to 33 s each on 16 vCPUs (Intel Xeon).", "r²SCAN+rVV10 relaxation (3 atoms, 392 k-points, 13 steps): 4.3 min on 4 vCPUs (Intel Xeon).", "r²SCAN+rVV10 relaxation, 2 runs (3 atoms, 2,048 k-points): 87 s (9 steps) and 88 s (spin-polarised, 7 steps) on 16 vCPUs.", "r²SCAN+rVV10 single point with band energies (3 atoms, 2,048 k-points, bands at 213 k-points, spin-polarised): 54 s on 16 vCPUs (Intel Xeon).", "r²SCAN+rVV10 single point with density of states (3 atoms, 1,323 k-points, spin-polarised): 31 s on 16 vCPUs (Intel Xeon).", "r²SCAN+rVV10+SOC single point with density of states (3 atoms, 1,323 k-points): 2.9 min on 16 vCPUs (Intel Xeon).", "Together these used 3.0 vCPU-hours."]}}